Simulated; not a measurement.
{"formula": "Bi4GeTe6S", "space_group": "P-3m1", "property": "orbital make-up of the electronic states", "method": {"name": "r²SCAN+rVV10, with Löwdin's projections of the states", "program": "our DFT code", "known_error": "In our tests on 61 crystals, our DFT code and VASP agreed within 0.05 eV on a centre and 1 point on a share nine times in ten, but another choice of orbitals often changes a share by 10 to 60% of itself, and typically moves a centre by 0.1 eV, or by 0.3 for an early metal's d and 0.7 for a metal's p."}, "notes": ["Our DFT code projects the states on free atoms' orbitals, made orthogonal by Löwdin's method, and our own script averages over energy, so counts and shares are approximate.", "A shell's centre is the mean energy of the middle 80% of its filled states, over all its element's atoms, and its marks are the means around their 10% and 90% points. Its count includes its share of the bonds, so a formally empty shell has one too.", "Energies are from the valence-band top, and states are counted down to −17 eV. A shell may have gaps between its marks, so its centre is a mean and needn't be a level. Weight in a distant band can pull a mark far out, and the centre too.", "The shares of the highest filled and the lowest empty state are means over any states that are degenerate with them. Those within 0.3 eV can differ, since a flatter band nearby can outweigh that state.", "The rest of the states lies in shells that aren't named, such as most elements' outer s, or in no orbital, as between the atoms.", "These states are calculated without spin–orbit coupling, which would split Bi 6p and Te 5p, and could mix or swap the make-up of the band edges.", "The remaining notes are on the crystal's structure and ground state.", "Without spin–orbit coupling, the gap in r²SCAN+rVV10 of a compound of Pb, Bi or Po can be far wider than the real one, as it is in PbTe and Bi₂Te₃.", "With spin–orbit coupling a gap in r²SCAN+rVV10 is usually too narrow, so it needn't be nearer the real one than the gap without."], "values": {"filled_shells": {"Bi 6s": {"electrons_per_atom": 2.0, "centre_eV": -10.81, "lower_mark_eV": -13.1, "upper_mark_eV": -4.7}, "Bi 6p": {"electrons_per_atom": 2.6, "centre_eV": null, "lower_mark_eV": null, "upper_mark_eV": -1.7}, "Ge 4s": {"electrons_per_atom": 1.9, "centre_eV": -7.1, "lower_mark_eV": -10.9, "upper_mark_eV": -0.8}, "Ge 4p": {"electrons_per_atom": 2.1, "centre_eV": null, "lower_mark_eV": null, "upper_mark_eV": -1.6}, "Te 5s": {"electrons_per_atom": 1.9, "centre_eV": -10.85, "lower_mark_eV": -12.5, "upper_mark_eV": -7.3}, "Te 5p": {"electrons_per_atom": 4.3, "centre_eV": -2.36, "lower_mark_eV": -5.3, "upper_mark_eV": -0.7}, "S 3p": {"electrons_per_atom": 4.7, "centre_eV": -2.84, "lower_mark_eV": -5.3, "upper_mark_eV": -1.0}}, "shares_within_0.3_eV_of_the_valence_band_top_percent": {"Te 5p": 75, "Ge 4s": 10, "Bi 6s": 5, "Bi 6p": 5, "S 3p": 1, "Te 5s": 1, "the rest": 2}, "shares_within_0.3_eV_of_the_conduction_band_bottom_percent": {"Bi 6p": 49, "Te 5p": 29, "Te 5s": 6, "Bi 6s": 4, "Ge 4p": 4, "S 3p": 1, "the rest": 8}, "shares_of_the_highest_filled_state_percent": {"Te 5p": 76, "Bi 6s": 11, "Ge 4s": 4, "Bi 6p": 2, "S 3p": 2, "Te 5s": 1, "the rest": 3}, "shares_of_the_lowest_empty_state_percent": {"Bi 6p": 42, "Te 5p": 33, "Te 5s": 7, "Bi 6s": 6, "Ge 4p": 3, "the rest": 9}}, "structure": {"cell": {"a": 4.302, "c": 24.113}, "sites": [["Bi", "2d", "1/3", "2/3", 0.1562], ["Bi", "2d", "1/3", "2/3", 0.4291], ["Ge", "1a", 0, 0, 0], ["Te", "2c", 0, 0, 0.229], ["Te", "2d", "1/3", "2/3", 0.6437], ["Te", "2d", "1/3", "2/3", 0.9312], ["S", "1b", 0, 0, 0.5]], "relaxed_in": "r²SCAN+rVV10", "starting_structure": "a calculated one, made by putting other elements into a structure from the Materials Project or the Crystallography Open Database and relaxing it with the learned potential PET-OMat"}, "ground_state": {"method": "r²SCAN+rVV10", "program": "our DFT code", "energy_above_hull_meV_per_atom": 18, "magnetic_order": "none"}, "notes_on_the_results": {"notes": ["Part of Bi 6p lies far down, among the s bands, which pull its lower mark down to −9.5 eV, and can pull its centre too, which comes out at −3.72 eV, so neither is given as a value.", "Part of Ge 4p lies far down, among the s bands, which pull its lower mark down to −10.4 eV, and can pull its centre too, which comes out at −3.71 eV, so neither is given as a value."]}, "run_times": {"this_property": ["Our DFT code, r²SCAN+rVV10 single point with density of states (12 atoms, 192 k-points, 675-point k-mesh for the density of states): 32 s on 16 vCPUs (AMD EPYC)."]}}